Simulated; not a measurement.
{"material": "amorphous SiO₂/largely crystalline HfO₂ with an oxide layer of 75% Zr and 25% Nb", "family": "dipole layers between amorphous silica and largely crystalline hafnia", "design": {"dopant": "Nb", "codopant": "Zr", "share": 75}, "added_cations_1e14_per_cm2": {"Nb": 1.81, "Zr": 5.44}, "method": "Learned potentials made this structure. NEP89 quenched the two films, and PET-MAD relaxed them, and then, with every mass set to 25 u, melted the middle of the stack at 5000 K, held it at 3200 K for 4.5 ps, cooled it to 1400 K in 9 ps and then to 100 K, and relaxed it. r²SCAN at 500 eV (PAW, Γ point, dipole correction) then relaxed it for up to 12 steps, towards 0.12 eV/Å. Atoms tagged 0 stayed where the potentials put them, and those tagged 2 moved as one body. The undoped stacks' and crystalline oxides' values were calculated beforehand in the DFT code, with the same PAW files. A threshold shift is the vacuum step of a blank, which is the same stack with a layer of HfO₂, less this stack's.", "check_against_measurements": "This method missed its check: for six elements, differences between mean shifts were 0.32 V off, where 0.25 was allowed and predicting no change gives 0.44. That supports a large change's direction, and not its size. The other quantities are unchecked. No measured shift was compared for Nb. No measured shift was compared for Zr.", "limits": "There is no silicon channel, gate metal or fixed charge, and the layer was put at the interface by hand. The potentials have no explicit long-range electrostatics. PET-MAD's energies favour large dipoles more than r²SCAN's do, so it probably exaggerates differences between layers. The slab's free faces can set its gap. The melt's height is fixed by an assumed volume for each oxide, which the added thickness mostly repeats.", "note": "This is one small glass. Its step scatters from glass to glass by 0.6 to 1.2 V, depending on the layer, so only the mean of many is a prediction. A state's shares are as the DFT code divides it among the atoms, and another division would give other shares.", "zero_of_the_shifts": "The blank only adds HfO₂ to HfO₂, which should shift nothing, yet its vacuum step lies 0.26 ± 0.05 V from that of the stack with no layer, for an unknown cause. So the zero of these shifts is unsure by about that much, and those from the blank were mostly more negative than the measured ones. This layer's mean shift is negative from the blank and positive from the stack with no layer, so the calculation doesn't show which way it moves a threshold.", "threshold_shift_of_all_cells_V": {"mean": -0.087, "standard_error": 0.065, "cells": 128, "mean_from_the_stack_with_no_layer": 0.178}, "r2SCAN": {"vacuum_step_hafnia_less_silica_eV": -2.47, "slab_gap_eV": 2.86, "highest_filled_state_shares": {"Si": 0.01, "O": 0.94, "Hf": 0.01, "Zr": 0.04, "Nb": 0.0}, "lowest_empty_state_shares": {"Si": 0.0, "O": 0.32, "Hf": 0.07, "Zr": 0.01, "Nb": 0.6}, "threshold_shift_V": 0.605, "largest_force_left_eV_per_angstrom": 0.079, "dopants": {"Nb": {"effective_coordination_number": 4.86, "oxygen_bond_angstrom": 1.931, "share_of_its_oxygens_on_Si": 0.1, "share_of_its_oxygens_on_Hf": 0.6}, "Zr": {"effective_coordination_number": 5.05, "oxygen_bond_angstrom": 2.069, "share_of_its_oxygens_on_Si": 0.26, "share_of_its_oxygens_on_Hf": 0.56}}, "Si_O_Si_bridges": 44, "oxygens_on_one_Si": 8, "O_O_bonds": 0}, "structure_from_the_learned_potentials": {"cell_angstrom": [10.5, 10.5, 30.0], "elements": "Si O O O O Si O Si O O O O O O O O Si O O O O Si Si O Si Si Si Si O O O O O O O O O Si O O O Si Si O O O Si O Si Si Si Si O O Si O O O O O O O Si Si O O Si Si O Si O O O O O O O Hf O O O O O O Hf Hf Hf Hf Hf Hf Hf O O Hf Hf Hf Hf Hf Hf Hf Hf Hf Hf O O O O O Hf O O O Hf O O Hf O O O O O O O O O O O O O Hf O O Hf O O O O O Hf O O O O O O Zr O O Zr O O O Nb O Zr Zr Zr Nb O O O Zr O O O O O O O", "tags": "0000011001100101111111111000100010000001101111100111010010010100111111102211121211121211122221211111122122122111212211122212221222112222111221121111111111111111111111111", "positions_angstrom": [[9.438, 1.567, 7.634], [3.667, 6.087, 7.794], [10.252, 8.343, 6.014], [7.912, 2.169, 7.787], [0.241, 3.894, 8.916], [1.031, 9.373, 11.114], [8.236, 3.487, 13.362], [0.986, 3.529, 7.542], [6.335, 0.138, 7.549], [5.565, 5.396, 12.137], [5.914, 10.487, 11.166], [3.45, 8.221, 9.317], [4.907, 9.695, 5.657], [10.422, 10.498, 11.406], [9.073, 8.654, 8.513], [1.658, 6.058, 13.235], [2.212, 5.498, 11.831], [9.224, 2.129, 11.367], [2.879, 4.029, 11.942], [7.031, 1.792, 14.948], [4.633, 9.784, 13.352], [4.941, 6.554, 11.226], [6.798, 2.851, 13.74], [1.878, 8.98, 12.42], [10.261, 5.041, 9.953], [6.342, 1.71, 7.904], [2.511, 9.424, 8.727], [1.383, 8.343, 6.217], [9.617, 7.91, 13.482], [2.467, 2.821, 7.665], [5.47, 8.047, 7.597], [5.261, 2.635, 7.088], [6.139, 2.294, 12.351], [9.355, 0.16, 6.854], [1.267, 4.969, 6.868], [10.402, 2.577, 6.778], [9.43, 6.233, 9.254], [3.481, 10.419, 6.069], [10.253, 1.352, 9.028], [1.945, 10.156, 10.008], [5.384, 6.392, 9.675], [2.72, 5.62, 6.547], [2.634, 2.457, 11.72], [1.103, 5.519, 10.672], [6.032, 1.955, 9.509], [3.347, 6.508, 11.331], [9.33, 3.483, 12.224], [7.583, 8.795, 6.269], [6.082, 9.27, 6.734], [5.543, 1.552, 11.009], [5.812, 9.389, 12.356], [9.345, 7.735, 9.838], [2.229, 6.995, 5.784], [8.347, 7.749, 11.127], [9.071, 9.065, 6.925], [2.196, 9.582, 5.499], [8.989, 0.148, 17.028], [1.453, 8.596, 7.823], [3.56, 4.339, 5.881], [9.201, 4.619, 11.101], [3.37, 10.364, 7.709], [0.312, 8.117, 10.431], [4.518, 7.212, 8.606], [3.714, 2.834, 6.568], [7.262, 9.143, 13.058], [4.876, 6.434, 14.571], [8.158, 7.809, 12.782], [6.008, 5.687, 13.682], [1.335, 2.233, 10.793], [10.455, 1.417, 10.622], [3.935, 1.79, 11.033], [3.457, 1.497, 5.638], [0.283, 9.847, 22.475], [3.787, 2.073, 22.683], [8.987, 2.801, 17.251], [7.037, 7.95, 18.956], [7.404, 5.039, 18.807], [7.286, 0.601, 24.064], [2.04, 0.333, 20.477], [7.282, 9.847, 22.476], [0.112, 4.865, 15.735], [5.525, 8.055, 20.901], [5.572, 0.176, 20.613], [5.534, 7.008, 24.494], [5.62, 3.948, 18.685], [3.785, 0.6, 24.062], [7.203, 1.397, 20.679], [3.743, 1.566, 20.549], [0.57, 6.382, 17.12], [2.034, 8.438, 22.959], [9.035, 3.192, 22.979], [9.033, 4.566, 24.448], [2.035, 1.751, 24.499], [7.311, 6.468, 20.328], [5.534, 8.438, 22.959], [2.093, 9.378, 19.024], [1.856, 3.88, 18.995], [3.566, 1.524, 17.217], [3.733, 6.747, 20.525], [0.288, 6.618, 20.428], [0.053, 0.955, 20.601], [7.284, 5.858, 24.074], [3.784, 5.858, 24.073], [1.033, 7.574, 18.765], [9.034, 7.007, 24.494], [5.533, 9.812, 24.426], [3.851, 0.901, 15.459], [2.032, 4.566, 24.448], [5.535, 3.19, 22.98], [7.259, 2.468, 19.004], [0.236, 2.334, 19.099], [3.993, 0.171, 18.797], [0.284, 5.857, 24.072], [1.901, 7.01, 15.752], [3.782, 4.598, 22.494], [0.285, 0.601, 24.062], [5.504, 2.757, 20.897], [0.131, 10.066, 19.039], [1.544, 9.506, 14.901], [0.283, 4.599, 22.493], [5.534, 4.566, 24.448], [7.285, 4.6, 22.493], [2.049, 8.106, 20.916], [0.284, 2.076, 22.684], [9.037, 9.81, 24.427], [2.033, 7.007, 24.492], [9.058, 5.454, 20.601], [3.784, 7.321, 22.677], [0.283, 7.321, 22.676], [9.034, 8.437, 22.959], [3.748, 2.932, 19.014], [8.685, 0.171, 20.251], [2.036, 3.19, 22.979], [9.035, 1.75, 24.501], [7.284, 7.321, 22.676], [7.286, 2.076, 22.685], [9.007, 2.654, 20.92], [5.317, 5.566, 20.13], [8.972, 3.779, 19.15], [5.537, 1.75, 24.501], [2.035, 9.813, 24.428], [5.5, 2.323, 17.273], [1.915, 2.722, 17.251], [3.78, 9.846, 22.474], [5.458, 7.984, 11.677], [3.593, 5.617, 15.92], [1.926, 0.126, 17.401], [6.062, 4.182, 14.337], [7.397, 1.571, 16.891], [0.246, 3.689, 12.999], [7.402, 6.531, 13.49], [2.123, 2.851, 20.9], [5.517, 9.284, 19.287], [9.141, 7.95, 20.613], [0.224, 1.298, 17.178], [1.02, 7.849, 13.974], [8.793, 9.122, 18.46], [0.992, 3.604, 14.732], [0.075, 5.038, 18.725], [0.375, 1.936, 15.285], [4.954, 5.041, 17.24], [2.926, 0.033, 13.966], [3.912, 8.116, 18.935], [6.724, 10.248, 18.144], [2.149, 5.536, 20.348], [2.316, 1.746, 13.137], [2.802, 4.04, 15.001], [9.454, 7.674, 17.313], [2.361, 5.352, 17.66]]}, "structure_after_r2SCAN": {"cell_angstrom": [10.5, 10.5, 30.0], "elements": "Si O O O O Si O Si O O O O O O O O Si O O O O Si Si O Si Si Si Si O O O O O O O O O Si O O O Si Si O O O Si O Si Si Si Si O O Si O O O O O O O Si Si O O Si Si O Si O O O O O O O Hf O O O O O O Hf Hf Hf Hf Hf Hf Hf O O Hf Hf Hf Hf Hf Hf Hf Hf Hf Hf O O O O O Hf O O O Hf O O Hf O O O O O O O O O O O O O Hf O O Hf O O O O O Hf O O O O O O Zr O O Zr O O O Nb O Zr Zr Zr Nb O O O Zr O O O O O O O", "tags": "0000011001100101111111111000100010000001101111100111010010010100111111102211121211121211122221211111122122122111212211122212221222112222111221121111111111111111111111111", "positions_angstrom": [[9.438, 1.567, 7.634], [3.667, 6.087, 7.794], [10.252, 8.343, 6.014], [7.912, 2.169, 7.787], [0.241, 3.894, 8.916], [1.014, 9.406, 11.096], [8.3, 3.516, 13.39], [0.986, 3.529, 7.542], [6.335, 0.138, 7.549], [5.642, 5.433, 12.143], [6.012, 10.525, 11.192], [3.45, 8.221, 9.317], [4.907, 9.695, 5.657], [10.416, 10.537, 11.407], [9.073, 8.654, 8.513], [1.689, 6.095, 13.158], [2.283, 5.533, 11.77], [9.273, 2.213, 11.357], [2.927, 4.054, 11.912], [6.996, 1.796, 14.914], [4.72, 9.8, 13.373], [5.027, 6.589, 11.22], [6.847, 2.89, 13.718], [1.875, 9.037, 12.401], [10.33, 5.078, 9.942], [6.342, 1.71, 7.904], [2.511, 9.424, 8.727], [1.383, 8.343, 6.217], [9.65, 7.908, 13.499], [2.467, 2.821, 7.665], [5.47, 8.047, 7.597], [5.261, 2.635, 7.088], [6.212, 2.364, 12.315], [9.355, 0.16, 6.854], [1.267, 4.969, 6.868], [10.402, 2.577, 6.778], [9.43, 6.233, 9.254], [3.481, 10.419, 6.069], [10.253, 1.352, 9.028], [1.941, 10.172, 9.998], [5.425, 6.416, 9.666], [2.72, 5.62, 6.547], [2.65, 2.48, 11.773], [1.228, 5.564, 10.559], [5.987, 1.964, 9.505], [3.439, 6.552, 11.357], [9.415, 3.526, 12.267], [7.583, 8.795, 6.269], [6.082, 9.27, 6.734], [5.577, 1.571, 11.025], [5.896, 9.419, 12.365], [9.337, 7.737, 9.837], [2.229, 6.995, 5.784], [8.354, 7.738, 11.148], [9.071, 9.065, 6.925], [2.196, 9.582, 5.499], [8.834, 0.05, 17.033], [1.453, 8.596, 7.823], [3.56, 4.339, 5.881], [9.367, 4.718, 11.201], [3.37, 10.364, 7.709], [0.294, 8.135, 10.452], [4.518, 7.212, 8.606], [3.714, 2.834, 6.568], [7.335, 9.177, 13.086], [4.844, 6.396, 14.589], [8.188, 7.816, 12.801], [6.024, 5.706, 13.704], [1.377, 2.232, 10.815], [10.476, 1.453, 10.614], [3.96, 1.726, 11.185], [3.457, 1.497, 5.638], [0.122, 9.743, 22.462], [3.626, 1.969, 22.671], [8.858, 2.696, 17.243], [6.887, 7.858, 18.984], [7.25, 4.932, 18.823], [7.125, 0.497, 24.051], [1.891, 0.231, 20.47], [7.121, 9.743, 22.464], [0.081, 4.663, 15.778], [5.345, 7.962, 20.895], [5.438, 0.073, 20.619], [5.373, 6.904, 24.482], [5.474, 3.851, 18.676], [3.624, 0.495, 24.05], [7.063, 1.313, 20.655], [3.58, 1.477, 20.531], [0.444, 6.259, 17.082], [1.873, 8.334, 22.947], [8.874, 3.087, 22.967], [8.872, 4.461, 24.436], [1.875, 1.647, 24.486], [7.154, 6.356, 20.327], [5.374, 8.334, 22.947], [1.946, 9.292, 18.995], [1.713, 3.812, 18.962], [3.42, 1.457, 17.19], [3.574, 6.671, 20.495], [0.14, 6.543, 20.39], [-0.086, 0.854, 20.585], [7.123, 5.753, 24.061], [3.623, 5.754, 24.061], [0.919, 7.481, 18.732], [8.873, 6.903, 24.482], [5.372, 9.708, 24.414], [3.785, 0.881, 15.447], [1.871, 4.461, 24.436], [5.374, 3.086, 22.968], [7.126, 2.369, 18.982], [0.109, 2.246, 19.096], [3.854, 0.094, 18.797], [0.123, 5.753, 24.06], [1.771, 6.921, 15.746], [3.621, 4.494, 22.482], [0.124, 0.497, 24.05], [5.348, 2.655, 20.88], [-0.016, 9.975, 19.018], [1.744, 9.415, 14.911], [0.122, 4.495, 22.48], [5.373, 4.462, 24.435], [7.124, 4.496, 22.481], [1.896, 8.017, 20.902], [0.124, 1.972, 22.671], [8.876, 9.706, 24.415], [1.872, 6.903, 24.48], [8.916, 5.365, 20.59], [3.624, 7.217, 22.665], [0.122, 7.217, 22.663], [8.874, 8.332, 22.947], [3.582, 2.844, 18.992], [8.541, 0.081, 20.256], [1.875, 3.086, 22.967], [8.874, 1.646, 24.489], [7.123, 7.216, 22.664], [7.125, 1.971, 22.672], [8.846, 2.571, 20.912], [5.158, 5.474, 20.134], [8.83, 3.678, 19.13], [5.376, 1.646, 24.489], [1.874, 9.708, 24.415], [5.37, 2.235, 17.279], [1.751, 2.668, 17.167], [3.619, 9.742, 22.462], [5.548, 8.018, 11.676], [3.515, 5.592, 15.905], [1.801, 0.066, 17.4], [6.107, 4.202, 14.338], [7.258, 1.483, 16.852], [0.312, 3.648, 13.097], [7.406, 6.582, 13.563], [1.969, 2.75, 20.889], [5.366, 9.204, 19.277], [9.005, 7.868, 20.606], [0.066, 1.187, 17.173], [1.063, 7.835, 13.938], [8.636, 9.003, 18.441], [1.008, 3.395, 14.825], [-0.071, 4.95, 18.71], [0.282, 1.721, 15.271], [4.833, 4.977, 17.258], [2.968, 0.024, 13.885], [3.77, 8.035, 18.905], [6.559, 10.141, 18.127], [1.994, 5.442, 20.343], [2.295, 1.824, 13.22], [2.802, 3.98, 15.041], [9.314, 7.545, 17.337], [2.24, 5.282, 17.659]]}, "run_times": ["melt and quench of 2 cells with the learned potential PET-MAD, 64 runs (169 atoms): 2,537 to 5,374 s each on 4 vCPUs (AMD EPYC, Intel Xeon).", "r²SCAN relaxation, 128 runs (169 atoms): 93 to 1,081 s each on 16 vCPUs (AMD EPYC, Intel Xeon).", "HSE06 single point, 4 runs (169 atoms): 486 to 819 s each on 16 vCPUs (AMD EPYC, Intel Xeon)."]}